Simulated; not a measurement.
{"formula": "Ta2AlC", "space_group": "P6_3/mmc", "property": "the optical frequencies, with the atoms that move in each", "method": {"name": "lattice dynamics at Γ, starting from the crystal as relaxed in PBE0", "program": "our DFT code", "run_in": "PBE0", "as_run": ["Our DFT code calculated the vibrations at Γ from displacements in PBE0, for the relaxed crystal. No second code here has checked a metal's vibrations in a hybrid."], "in_general": "The harmonic frequencies at the zone centre of the primitive cell are calculated in the ground state's own method and magnetic order, for a metal or an insulator. They leave out the longitudinal shift, anharmonicity and the rest of the zone, so they can't show that a crystal is stable. Against 15 or more crystals' measurements, r²SCAN's and HSE06's highest frequency was typically 2 or 3% off, more if soft. Our DFT code gives the force constants, or VASP the forces on displaced atoms, from which our own scripts take them. The scripts impose the crystal's symmetry and the acoustic sum rule, and find the modes."}, "caution": "Some of these results are doubtful; see the notes after them.", "structure": {"cell": {"a": 3.079, "c": 13.863}, "sites": [["Ta", "4f", "1/3", "2/3", 0.5896], ["Al", "2c", "1/3", "2/3", 0.25], ["C", "2a", 0, 0, 0]], "relaxed_in": "PBE0", "starting_structure": "a calculated one from the Materials Project"}, "values": {"lowest_optical_vibration_at_Γ_in_cm⁻¹": -131, "highest_vibration_at_Γ_without_the_longitudinal_shift_in_cm⁻¹": 695}, "notes_on_the_results": {"notes": ["Our DFT code calculated the vibrations at Γ from displacements in PBE0, for the relaxed crystal. No second code here has checked a metal's vibrations in a hybrid.", "Optical vibrations at Γ in cm⁻¹, each with the element that has the largest share of its kinetic energy: 131i (×2, 99% Ta), 67 (×2, 97% Ta), 98 (97% Ta), 139 (×2, 100% Ta), 184 (95% Ta), 189 (×2, 99% Al), 193 (×2, 93% Al), 220 (100% Ta), 338 (95% Al), 356 (93% Al), 668 (97% C), 669 (97% C), 692 (×2, 97% C), 695 (×2, 97% C).", "An imaginary frequency means that in PBE0 the crystal would distort along that vibration. Moving the atoms along the vibration at 131i cm⁻¹ would lower the space group to Cmcm, or further, depending on how its components are combined.", "With an imaginary vibration, no element's frequency in step with its copies is given, nor the root mean square of all.", "The forces are far from proportional to the displacements, so these frequencies are rough."], "on_the_method": {"caveats": ["An imaginary frequency means that in PBE0 the crystal would distort along that vibration.", "The forces are far from proportional to the displacements, so these frequencies are rough."]}}, "run_times": {"this_calculation": ["Our DFT code, PBE0 finite-difference Γ-point phonons with their ground state (8 atoms, 1,024 k-points): 3.4 h on 32 vCPUs (Intel Xeon).", "Our DFT code, r²SCAN single point with band energies (8 atoms, 507 k-points, bands at 164 k-points): 8 s on 4 vCPUs (AMD EPYC).", "Together these used 107 vCPU-hours."]}}